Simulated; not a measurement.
{"film": "amorphous In–Si–Zn oxide (In:Si:Zn = 3:1:2)", "defect": "one added H", "series": "Added H atoms in amorphous In–Si–Zn oxide (In:Si:Zn = 3:1:2), from site to site", "method": "Plane-wave PAW DFT in our DFT code, at the one k-point (¼, ¼, ¼) and at the film's own fixed lattice. r²SCAN found the structures, with the middle of a smooth cutoff at 330 eV in the searches and then at 540 eV. HSE06, DD-PBE0 and HISS are single points at those structures, at 510 eV. DD-PBE0 has 1/ε∞ = 0.282 of exact exchange, by the film's calculated ε∞, and HISS is a double range-separated hybrid. An even number of electrons was relaxed without spin, and then tested for a lower magnetic state in r²SCAN, but in the hybrids only at saddles with a narrow gap. \"HSE06, relaxed\" is no single point, but has each structure converged again in HSE06. At each charge DFT relaxed starting structures about the site, and for a full shell that stayed there a learned potential proposed more. The lowest form at the site was taken, which needn't be the lowest in the cell. Where hops were searched, it then settled, step by step, into any lower minimum that it reaches with its electrons kept, either over less than 0.2 eV or, if that minimum is no hop away, by a way no higher than its lowest hop. Values are for the settled form unless they say otherwise. H was searched throughout one sphere, of radius 3.5 Å about an O, so its forms lie at different places. At +1 it's a hydroxyl. At −1 it was searched as H⁻ on metal, and separately as a hydroxyl beside two electrons that metals trap within 4.2 Å of the H, and a level takes the lower of those in each method unless it says otherwise. That second search mostly began by drawing two metals together as the O between them made way, or by making room for a lone pair on any Sn, Sb or Ge. It had no learned potential, hops or settling, so how fast its form arises is unknown, and charge 0 wasn't started from it. A hop moves an O or H by over 1.5 Å to another site, or changes what an H is bonded to. It keeps any trapped electrons at every minimum and saddle on its way, and in r²SCAN has a barrier back of at least 0.15 eV. Its barrier is r²SCAN's highest saddle over the start, with no zero-point energy or correction for images. Where it has several, those within 0.1 eV of that one were tested too, and some lower ones, as where its prefactor is large. Its rate adds the waiting time over any of them that lengthens the wait by a quarter or more in some method. An untested one may still be the slowest. A rate is along that one way, and counts no time in any minimum but the start. A hop's end may fall further. A single hop may be undone, so these aren't the activation energies of diffusion. Climbing-image nudged elastic bands (NEBs) ran towards the likeliest neighbouring minima. A saddle was sought at each hump, and any that converged was relaxed down both sides, until saddles, or NEBs with no hump, joined the two ends, or a few rounds had run. The lowest hops found are given, with each sort of end in turn. Rates are from harmonic transition-state theory with quantum modes and no thermal expansion, times Skodje and Truhlar's tunnelling factor for a parabolic barrier. A prefactor is one saddle's rate divided by exp(−barrier/kT), so it includes the zero-point energy, which the barrier leaves out. Every method's rate has r²SCAN's prefactor, in which any other mode within 15 cm⁻¹ of zero counts as 15. The modes are the whole cell's, at the lower cutoff. Structures and charges are r²SCAN's. A metal counts as bonded to O and to H within 2.65 and 2.45 Å for In, 2.15 and 1.95 Å for Si and 2.5 and 2.25 Å for Zn. A bond to O is broken or made if it passes that by 0.15 Å on both sides. Coordinates are in Å from the O, the vacant site, the H or the middle of two H.", "film's_making": "The film is modelled by 6 cubic and periodic cells of 145 atoms, with no surface and no hydrogen of their own. They're fully oxidised (In at +3, Si at +4, Zn at +2), so no cation dopes them, and they have no carriers. A learned potential cooled each from a melt, at 30 K/ps from 1,900 to 700 K, at no pressure. Its cations began mixed at random, and cells so small can't show whether they would separate. r²SCAN relaxed the cells to zero pressure, though a cube keeps a shear stress, mostly of 1 to 2 GPa, and aged them: it put a vacancy (neutral, and +2) or a proton at each O, or a hydride beside each metal atom, relaxed, undid that and relaxed again, and kept forms that were over 0.04 eV lower with no O–O or metal–metal bond. A wider search can still find lower ones. A sputtered or ALD film isn't made so, and its structure may differ.", "known_errors": "A random sample of defects was repeated, across some tens of amorphous oxides of In or Sn with various other cations. At the same structures, 55 r²SCAN barriers differed in VASP by 0.04 eV (root mean square; 5% of their mean). Against the RPA at the same structures, 227 barriers differed by 14% of their mean in r²SCAN, 8% in HSE06, 7% in DD-PBE0 and 18% in HISS (root mean squares). On average r²SCAN's were 7% lower, and HISS's 7% higher. The following tests are of the same methods in amorphous In–Ga–Zn oxides, and not in this film. At 34 sites r²SCAN's search was repeated with twice the effort and another seed. Of their 50 lowest barriers, 37 stayed within 0.05 eV. The rest moved by a median of 24%, and three several-fold, mostly as the defect began in another form. At the full cutoff and with opposite finite differences, 12 hops' r²SCAN prefactors moved by 0.08 of a decade (root mean square; 20%), but the harmonic approximation itself wasn't tested. Converged again in cells eight times as large, in r²SCAN at the lower cutoff, 61 barriers moved by 0.10 eV (root mean square; 12% of their mean), and most where the defect rearranges the film widely. Nine more had saddles whose filled level lay over r²SCAN's conduction edge or within 0.3 eV of it, and at least four of those ionised. Even with their electrons kept at the defect, the nine fell by 25% on average (17% in HSE06 at those structures), and two by over 75%. ", "lab_check": "Nothing that this method gives for defects in this film has been checked against measurements. Against six measured amorphous oxides with Sn or Mg, HSE06's gaps were on average 31% too narrow, and HISS's and DD-PBE0's 12 and 15% off (root mean squares). What follows is of the same method in oxides of In, Ga and Zn alone. We found no measurement of single hops in a film, or of H⁻'s, so only H⁺'s long-range diffusion was tested. For H⁺ in crystalline In₂O₃, HSE06's diffusivity at 450 °C was 6 times the measured one, within our bar of 30 times, but its activation energy was 44% (0.21 eV) too high, which misses our bar of 25%. In amorphous InGaZnO₄, HSE06's diffusivity (a geometric mean of eight cells) was off from four measured ones by a factor of 12 (from the logarithms' root mean square), within the bar of 30, being about 12 times too low at 100 °C and 19 times too high at 400. Its activation energy was 54% (0.44 eV) over the slope through those four, which misses the bar of 25%, and the other methods' were 46 to 68% over. The search was widened after the first comparison, in which HSE06 had a factor of 14 and 61%. The four are from one study, by way of a later paper's figure, of films rich in H whose ratio we took to be 1:1:1, and don't lie on one line: deuterium's slope up to 200 °C is 0.89 eV, and H's from 300 °C is 1.29. In crystalline ZnO, where we set no bar as measured slopes disagree, HSE06's diffusivity at 300 °C was about 85 times two measured ones, which traps may lower. Models of films' anneals and transistors' drift that were built on like calculations have missed their tests against measurements.", "cell": {"atoms": "In30 Si10 Zn20 O85", "side_Å": 12.33, "film's_density_g/cm³": 5.81}, "site": "cell 2, site 122, an O that was chosen at random, apart from its cell's others", "charges": [{"charge": "+1", "start": {"hydrogen_is": "a hydroxyl", "hydrogen": [{"nearest_O_Å": 1.001, "next_O_Å": 1.69, "between_those_O_Å": 2.62, "nearest_O's_metals": "Zn at 2.14 Å (5 O), In at 2.18 Å (6 O), In at 2.18 Å (5 O)", "Bader_charge_e": 0.62}]}, "search": "33 relaxations at neighbouring places, 53 NEBs and 71 saddles", "hops": [{"hop": "the proton moves to another O", "saddles_on_the_way": 2, "H_moves_Å": [1.11], "film's_change": {"furthest_move": "Zn by 0.73 Å", "move_over_0.5_Å": "1 Zn and 2 O", "bonds_broken": "1 In–O and 1 Zn–O", "bonds_made": "1 Zn–O"}, "saddle": {"its_unstable_mode_moves_most": "H", "hydrogen": [{"nearest_O_Å": 1.195, "next_O_Å": 1.27, "between_those_O_Å": 2.47, "nearest_O's_metals": "Si at 1.66 Å (4 O), In at 2.32 Å (6 O)", "Bader_charge_e": 0.62}], "atoms_within_3.5_Å_of_the_moving_H_xyz": "H 0.00 0.00 0.00; O -1.07 -0.36 -0.38; O 1.18 0.37 0.29; Zn 1.66 -1.58 0.55; Si -1.99 0.78 -1.16; In 1.08 2.09 -1.06; O 0.91 -1.98 -1.45; O -0.44 0.47 2.63; O -0.98 1.92 -1.76; In -0.97 -2.66 -0.66; In 1.27 1.58 2.11; O -0.02 -2.73 1.20; Zn 0.78 -0.80 -2.96; O -2.83 1.46 0.10; In -2.42 0.71 2.03; Zn -0.32 -1.55 2.86; O 0.61 3.19 0.84; O 1.32 1.05 -3.05", "imaginary_wavenumber_cm⁻¹": 835}, "end": {"hydrogen_is": "a hydroxyl", "hydrogen": [{"nearest_O_Å": 1.003, "next_O_Å": 1.72, "between_those_O_Å": 2.71, "nearest_O's_metals": "Zn at 2.10 Å (5 O), In at 2.23 Å (6 O), In at 2.26 Å (6 O)", "Bader_charge_e": 0.62}]}, "end_over_the_start_eV": {"r²SCAN": 0.44, "HSE06": 0.39, "DD-PBE0": 0.39, "HISS": 0.38, "HSE06, relaxed": 0.38}, "barrier_eV": {"r²SCAN": 0.63, "HSE06": 0.58, "DD-PBE0": 0.59, "HISS": 0.6, "HSE06, relaxed": 0.58}, "barrier's_range_across_methods": {"eV": 0.05, "percent_of_their_mean": 8}, "zero-point_change_eV": -0.1, "rates": {"100 °C": {"prefactor_THz": 170.0, "log10_of_the_rate_per_second": {"r²SCAN": 5.8, "HSE06": 6.3, "DD-PBE0": 6.3, "HISS": 6.2, "HSE06, relaxed": 6.4}, "range_in_decades": 0.6, "H's_rate_over_D's": 4.0}, "250 °C": {"prefactor_THz": 62.0, "log10_of_the_rate_per_second": {"r²SCAN": 7.7, "HSE06": 8.2, "DD-PBE0": 8.1, "HISS": 8.0, "HSE06, relaxed": 8.2}, "range_in_decades": 0.4, "H's_rate_over_D's": 2.7}, "400 °C": {"prefactor_THz": 37.0, "log10_of_the_rate_per_second": {"r²SCAN": 8.9, "HSE06": 9.2, "DD-PBE0": 9.2, "HISS": 9.1, "HSE06, relaxed": 9.2}, "range_in_decades": 0.3, "H's_rate_over_D's": 2.2}}}, {"hop": "the proton moves to another O", "saddles_on_the_way": 2, "at_the_highest": "H turns on its O", "H_moves_Å": [3.52], "film's_change": {"furthest_move": "O by 0.84 Å", "move_over_0.5_Å": "2 O", "bonds_broken": "2 In–O", "bonds_made": "4 In–O and 2 Zn–O"}, "saddle": {"its_unstable_mode_moves_most": "H", "hydrogen": [{"nearest_O_Å": 0.976, "next_O_Å": 2.04, "between_those_O_Å": 2.79, "nearest_O's_metals": "In at 2.11 Å (6 O), In at 2.16 Å (6 O)", "Bader_charge_e": 0.56}], "atoms_within_3.5_Å_of_the_moving_H_xyz": "H 0.00 0.00 0.00; O -0.02 -0.64 0.73; O 1.22 1.58 -0.41; In 2.02 0.05 0.98; In -2.09 -0.96 0.52; O -2.38 0.03 -1.35; O -0.95 -2.07 -1.58; O 2.53 -1.01 -0.80; In 1.67 0.46 -2.28; Si -1.52 -0.85 -2.48; O -0.36 0.20 -3.02; O 1.34 0.87 2.80; O -2.65 0.71 1.73; Zn 0.11 3.25 0.09", "imaginary_wavenumber_cm⁻¹": 243}, "end": {"hydrogen_is": "a hydroxyl", "hydrogen": [{"nearest_O_Å": 0.976, "next_O_Å": 2.17, "between_those_O_Å": 3.02, "nearest_O's_metals": "Zn at 2.11 Å (4 O), In at 2.12 Å (5 O)", "Bader_charge_e": 0.59}]}, "end_over_the_start_eV": {"r²SCAN": 0.35, "HSE06": 0.39, "DD-PBE0": 0.39, "HISS": 0.42}, "barrier_eV": {"r²SCAN": 0.76, "HSE06": 0.79, "DD-PBE0": 0.8, "HISS": 0.84, "HSE06, relaxed": 0.79}, "barrier's_range_across_methods": {"eV": 0.09, "percent_of_their_mean": 11}, "zero-point_change_eV": -0.04, "other_saddles_that_slow_it": [{"over_r²SCAN's_highest_eV": {"r²SCAN": -0.04, "HSE06": -0.01, "DD-PBE0": 0.01, "HISS": 0.06}, "imaginary_wavenumber_cm⁻¹": 903, "zero-point_change_eV": -0.13, "prefactor_THz": {"100 °C": 2400.0, "250 °C": 760.0, "400 °C": 440.0}}], "rates": {"100 °C": {"prefactor_THz": 78.0, "log10_of_the_rate_per_second": {"r²SCAN": 3.7, "HSE06": 3.2, "DD-PBE0": 3.1, "HISS": 2.4, "HSE06, relaxed": 3.2}, "range_in_decades": 1.3, "H's_rate_over_D's": 1.2}, "250 °C": {"prefactor_THz": 78.0, "log10_of_the_rate_per_second": {"r²SCAN": 6.6, "HSE06": 6.3, "DD-PBE0": 6.1, "HISS": 5.6, "HSE06, relaxed": 6.2}, "range_in_decades": 1.0, "H's_rate_over_D's": 1.2}, "400 °C": {"prefactor_THz": 80.0, "log10_of_the_rate_per_second": {"r²SCAN": 8.2, "HSE06": 7.9, "DD-PBE0": 7.8, "HISS": 7.4, "HSE06, relaxed": 7.9}, "range_in_decades": 0.8, "H's_rate_over_D's": 1.2}}, "notes": ["At the end, relaxing in HSE06 led to another structure, with a move of 0.5 Å, so that has no value.", "Its rates, and H's over D's (in r²SCAN), count the other saddle given too, while the barrier and the prefactor beside them are those of r²SCAN's highest alone. A height over it is from single points at both saddles, as the search left them, with spin tested only at a narrow gap. Relaxed HSE06 takes HSE06's."]}, {"hop": "the proton moves to another O", "saddles_on_the_way": 3, "H_moves_Å": [4.08], "film's_change": {"furthest_move": "Zn by 0.74 Å", "move_over_0.5_Å": "1 Zn and 1 O", "bonds_broken": "1 Zn–O", "bonds_made": "1 In–O and 1 Zn–O"}, "saddle": {"its_unstable_mode_moves_most": "H", "hydrogen": [{"nearest_O_Å": 1.217, "next_O_Å": 1.24, "between_those_O_Å": 2.45, "nearest_O's_metals": "Si at 1.65 Å (4 O), Zn at 2.02 Å (5 O)", "Bader_charge_e": 0.62}], "atoms_within_3.5_Å_of_the_moving_H_xyz": "H 0.00 0.00 0.00; O -1.20 -0.18 -0.11; O 1.22 0.19 -0.05; Si 1.21 1.50 -1.12; Zn -0.67 -1.77 -1.23; O 0.42 -2.39 0.40; Si -2.30 0.22 1.06; O 0.30 1.02 -2.37; O 0.52 2.57 -0.06; In 0.97 1.58 1.89; O -1.58 1.56 1.68; In -0.39 -1.90 2.28; In 2.31 -1.80 -0.61; O 0.86 -0.31 2.91; Zn -1.72 0.84 -2.67; In -1.58 2.88 -0.13; O 1.08 -2.06 -2.35; O -2.35 -1.08 2.06", "imaginary_wavenumber_cm⁻¹": 862}, "end": {"hydrogen_is": "a hydroxyl", "hydrogen": [{"nearest_O_Å": 0.968, "next_O_Å": 2.11, "between_those_O_Å": 2.92, "nearest_O's_metals": "Si at 1.69 Å (4 O), Zn at 2.08 Å (5 O)", "Bader_charge_e": 0.59}]}, "end_over_the_start_eV": {"r²SCAN": 0.55, "HSE06": 0.52, "DD-PBE0": 0.51, "HISS": 0.48, "HSE06, relaxed": 0.52}, "barrier_eV": {"r²SCAN": 0.85, "HSE06": 0.87, "DD-PBE0": 0.87, "HISS": 0.89, "HSE06, relaxed": 0.87}, "barrier's_range_across_methods": {"eV": 0.04, "percent_of_their_mean": 5}, "zero-point_change_eV": -0.09, "other_saddles_that_slow_it": [{"over_r²SCAN's_highest_eV": {"r²SCAN": -0.11, "HSE06": -0.13, "DD-PBE0": -0.14, "HISS": -0.19}, "imaginary_wavenumber_cm⁻¹": 318, "zero-point_change_eV": 0.0, "prefactor_THz": {"100 °C": 4.7, "250 °C": 5.4, "400 °C": 6.0}}], "rates": {"100 °C": {"prefactor_THz": 280.0, "log10_of_the_rate_per_second": {"r²SCAN": 2.5, "HSE06": 2.4, "DD-PBE0": 2.4, "HISS": 2.3, "HSE06, relaxed": 2.3}, "range_in_decades": 0.2, "H's_rate_over_D's": 2.1}, "250 °C": {"prefactor_THz": 110.0, "log10_of_the_rate_per_second": {"r²SCAN": 5.4, "HSE06": 5.3, "DD-PBE0": 5.4, "HISS": 5.3, "HSE06, relaxed": 5.3}, "range_in_decades": 0.1, "H's_rate_over_D's": 1.7}, "400 °C": {"prefactor_THz": 66.0, "log10_of_the_rate_per_second": {"r²SCAN": 7.0, "HSE06": 7.0, "DD-PBE0": 7.0, "HISS": 7.0, "HSE06, relaxed": 6.9}, "range_in_decades": 0.1, "H's_rate_over_D's": 1.6}}, "notes": ["Its rates, and H's over D's (in r²SCAN), count the other saddle given too, while the barrier and the prefactor beside them are those of r²SCAN's highest alone. A height over it is from single points at both saddles, as the search left them, with spin tested only at a narrow gap. Relaxed HSE06 takes HSE06's."]}], "notes": ["It also shifts to and from a neighbouring place, over less than 0.2 eV and with too low a barrier back to count as a hop."]}, {"charge": "−1", "start": {"hydrogen_is": "H on metal", "hydrogen": [{"nearest_O_Å": 2.375, "its_metals": "Zn at 1.66 Å (3 O), In at 1.85 Å (5 O)", "Bader_charge_e": -0.45}]}, "search": "41 relaxations at neighbouring places, 20 NEBs and 23 saddles", "ionising": "It can give electrons to the conduction band, as it becomes a hydroxyl. In r²SCAN the lowest such way found has its top 0.84 eV over the start. That is only an upper bound, and has no rate, since the band lies well over its true edge at this k-point.", "hops": [{"hop": "H moves among the metals", "saddles_on_the_way": 4, "at_the_highest": "a rearrangement on the way", "H_moves_Å": [3.19], "film's_change": {"furthest_move": "O by 1.01 Å", "move_over_0.5_Å": "6 O, 2 Zn and 1 In", "bonds_broken": "6 In–O and 1 Zn–O", "bonds_made": "4 In–O and 5 Zn–O"}, "saddle": {"its_unstable_mode_moves_most": "O", "hydrogen": [{"nearest_O_Å": 2.464, "its_metals": "Zn at 1.78 Å (4 O), In at 1.90 Å (4 O)", "Bader_charge_e": -0.45}], "moving_O's_metals": "Zn at 1.97 Å (4 O), In at 2.06 Å (5 O), In at 2.10 Å (4 O)", "atoms_within_3.5_Å_of_the_moving_O_xyz": "O 0.00 0.00 0.00; Zn 0.06 1.94 -0.34; In -1.62 -0.86 0.93; In 1.49 -1.26 -0.77; H 2.37 0.42 -0.69; O -1.62 -1.86 -1.11; In 0.97 0.94 2.47; O -1.05 0.44 2.62; O 1.34 2.41 1.07; O -1.85 2.33 0.31; O 0.73 -1.02 -2.74; In -1.30 -0.45 -2.70; O 1.21 2.60 -1.86; O 2.05 -0.80 2.65; O 1.04 -3.32 0.07; O -1.28 -2.47 2.12", "imaginary_wavenumber_cm⁻¹": 78}, "end": {"hydrogen_is": "H on metal", "hydrogen": [{"nearest_O_Å": 2.548, "its_metals": "In at 1.90 Å (5 O), In at 2.21 Å (6 O), In at 2.39 Å (5 O)", "Bader_charge_e": -0.49}]}, "end_over_the_start_eV": {"r²SCAN": -0.26, "HSE06": -0.38, "DD-PBE0": -0.4, "HISS": -0.38, "HSE06, relaxed": -0.38}, "barrier_eV": {"r²SCAN": 0.24, "HSE06": 0.16, "DD-PBE0": 0.15, "HISS": 0.16, "HSE06, relaxed": 0.15}, "barrier's_range_across_methods": {"eV": 0.09, "percent_of_their_mean": 53}, "zero-point_change_eV": -0.02, "other_saddles_that_slow_it": [{"over_r²SCAN's_highest_eV": {"r²SCAN": -0.05, "HSE06": -0.08, "DD-PBE0": -0.09, "HISS": -0.05}, "imaginary_wavenumber_cm⁻¹": 97, "zero-point_change_eV": -0.03, "prefactor_THz": {"100 °C": 6.4, "250 °C": 5.8, "400 °C": 5.5}}, {"over_r²SCAN's_highest_eV": {"r²SCAN": -0.14, "HSE06": -0.02, "DD-PBE0": 0.0, "HISS": 0.05}, "imaginary_wavenumber_cm⁻¹": 63, "zero-point_change_eV": -0.02, "prefactor_THz": {"100 °C": 11.0, "250 °C": 11.0, "400 °C": 10.0}}, {"over_r²SCAN's_highest_eV": {"r²SCAN": -0.18, "HSE06": -0.15, "DD-PBE0": -0.15, "HISS": -0.11}, "imaginary_wavenumber_cm⁻¹": 84, "zero-point_change_eV": -0.03, "prefactor_THz": {"100 °C": 6.3, "250 °C": 5.5, "400 °C": 5.1}}], "rates": {"100 °C": {"prefactor_THz": 21.0, "log10_of_the_rate_per_second": {"r²SCAN": 9.9, "HSE06": 10.8, "DD-PBE0": 10.8, "HISS": 10.2, "HSE06, relaxed": 10.9}, "range_in_decades": 1.1, "H's_rate_over_D's": 1.2}, "250 °C": {"prefactor_THz": 20.0, "log10_of_the_rate_per_second": {"r²SCAN": 10.6, "HSE06": 11.3, "DD-PBE0": 11.3, "HISS": 10.9, "HSE06, relaxed": 11.4}, "range_in_decades": 0.8, "H's_rate_over_D's": 1.1}, "400 °C": {"prefactor_THz": 19.0, "log10_of_the_rate_per_second": {"r²SCAN": 11.1, "HSE06": 11.5, "DD-PBE0": 11.5, "HISS": 11.2, "HSE06, relaxed": 11.6}, "range_in_decades": 0.6, "H's_rate_over_D's": 1.1}}, "notes": ["Its rates, and H's over D's (in r²SCAN), count the other saddles given too, while the barrier and the prefactor beside them are those of r²SCAN's highest alone. A height over it is from single points at both saddles, as the search left them, with spin tested only at a narrow gap. Relaxed HSE06 takes HSE06's."]}, {"hop": "from H on metal to a hydroxyl", "saddles_on_the_way": 2, "H_moves_Å": [1.92], "film's_change": {"furthest_move": "O by 1.00 Å", "move_over_0.5_Å": "5 O, 2 Zn and 1 In", "bonds_broken": "4 In–O and 2 Zn–O", "bonds_made": "2 In–O and 5 Zn–O"}, "saddle": {"its_unstable_mode_moves_most": "H", "hydrogen": [{"nearest_O_Å": 1.801, "its_metals": "In at 1.69 Å (3 O)", "Bader_charge_e": -0.16}], "atoms_within_3.5_Å_of_the_moving_H_xyz": "H 0.00 0.00 0.00; In 0.43 -1.60 -0.32; O -1.21 0.76 1.10; O -0.64 0.06 -2.57; Zn -1.25 2.51 0.31; O 2.30 -1.75 0.62; O -2.75 -1.20 -0.32; Zn 1.72 2.50 -0.44; O 0.65 2.71 1.41; In -0.15 1.34 2.84; O -0.08 2.96 -1.21; In -2.75 -0.36 1.82; O 0.80 -2.25 -2.31; O 2.94 1.09 -1.11; In -2.65 0.13 -2.02; O 0.04 -3.29 0.90", "imaginary_wavenumber_cm⁻¹": 372}, "end": {"hydrogen_is": "a hydroxyl", "hydrogen": [{"nearest_O_Å": 0.991, "next_O_Å": 2.73, "between_those_O_Å": 2.86, "nearest_O's_metals": "Zn at 2.01 Å (4 O), In at 2.13 Å (5 O), In at 2.36 Å (5 O)", "Bader_charge_e": 0.49}], "trapped_electrons": {"of_the_highest_filled_level": "In with 3 O has 26% (and gains 0.86 e)"}}, "end_over_the_start_eV": {"r²SCAN": 0.02, "HSE06": -0.07, "DD-PBE0": -0.01, "HISS": 0.18, "HSE06, relaxed": -0.09}, "barrier_eV": {"r²SCAN": 0.86, "HSE06": 0.82, "DD-PBE0": 0.84, "HISS": 0.97, "HSE06, relaxed": 0.78}, "barrier's_range_across_methods": {"eV": 0.19, "percent_of_their_mean": 22}, "zero-point_change_eV": -0.06, "rates": {"100 °C": {"prefactor_THz": 84.0, "log10_of_the_rate_per_second": {"r²SCAN": 2.3, "HSE06": 2.9, "DD-PBE0": 2.6, "HISS": 0.8, "HSE06, relaxed": 3.4}, "range_in_decades": 2.5, "H's_rate_over_D's": 1.7}, "250 °C": {"prefactor_THz": 64.0, "log10_of_the_rate_per_second": {"r²SCAN": 5.5, "HSE06": 5.9, "DD-PBE0": 5.7, "HISS": 4.5, "HSE06, relaxed": 6.3}, "range_in_decades": 1.8, "H's_rate_over_D's": 1.5}, "400 °C": {"prefactor_THz": 57.0, "log10_of_the_rate_per_second": {"r²SCAN": 7.3, "HSE06": 7.6, "DD-PBE0": 7.5, "HISS": 6.5, "HSE06, relaxed": 7.9}, "range_in_decades": 1.4, "H's_rate_over_D's": 1.4}}, "notes": ["At the end, in r²SCAN and HSE06, the highest filled level lies over the conduction edge or within 0.3 eV of it, so in a larger cell the band may take its electrons."]}]}], "note_on_the_runs": "A run of rough relaxations has up to four, with the time of all and the steps of the longest.", "run_times": ["rough r²SCAN relaxations of a search, in our DFT code, 21 runs (146 atoms): 263 to 1,646 s each on 4 vCPUs (AMD EPYC, Intel Xeon).", "rough r²SCAN bands, with their saddles and descents, in our DFT code, 73 runs (146 atoms): 166 to 5,224 s each on 4 vCPUs (AMD EPYC, Intel Xeon).", "r²SCAN saddle search and single point, in our DFT code, 6 runs (146 atoms): 241 to 682 s each on 8 vCPUs (Intel Xeon).", "single points in HSE06, DD-PBE0, HISS, with the search for lower states, in our DFT code, 9 runs (146 atoms): 35 to 55 s each on one H100.", "HSE06 saddle search and single point, in our DFT code, 5 runs (146 atoms): 24 to 45 s each on one H100.", "r²SCAN relaxation and single point, in our DFT code, 5 runs (146 atoms): 214 to 426 s each on 8 vCPUs (Intel Xeon).", "HSE06 relaxation and single point, in our DFT code, 5 runs (146 atoms): 21 to 23 s each on one H100.", "the whole cell's rough r²SCAN force constants, by finite differences, in our DFT code, 12 runs (146 atoms): 123 to 163 s each on one H100.", "single points in HSE06, DD-PBE0, HISS, with the search for lower states, in our DFT code (146 atoms): 1,348 s on 16 vCPUs (Intel Xeon).", "single points in r²SCAN, HSE06, DD-PBE0, HISS, with the search for lower states, in our DFT code, 8 runs (146 atoms): 37 to 43 s each on one H100."]}